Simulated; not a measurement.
{"formula": "Ba3U2P2O5", "space_group": "I4/mmm", "property": "band gap", "method": {"name": "HSE06, without phonons or spin–orbit coupling", "program": "dft", "known_error": "We have no test on such magnets, and in our tests on four magnetic dioxides of actinides HSE06 missed the measured gap by 0.3 eV on average."}, "notes": ["Whether the gap is direct is judged in the zone of the magnetic cell, which is twice as large as the crystal's primitive cell and folds its bands.", "Spin–orbit coupling, which is left out, splits the 5f bands of uranium, and may change this gap markedly.", "HSE06 with spin–orbit coupling isn't set up here for magnets.", "The remaining notes are on the crystal's structure and ground state.", "A partly filled 5f shell has several states in r²SCAN, and a calculation can end in one that is up to 0.1 eV per atom above the lowest, with another gap and another ranking of the magnetic orders.", "The ground state's moments on uranium are the spins alone, without the orbital moments that spin–orbit coupling brings. The real moments on uranium, and their order, may be quite different, or they may vanish.", "r²SCAN puts the filled 5f levels of uranium too high and the empty ones too low, so the real gap may be much wider than r²SCAN's, as it was by 1.5 to 2 eV in our tests of three dioxides.", "The ground state's two gaps alone don't show whether spin–orbit coupling has inverted the bands.", "r²SCAN can choose the wrong magnetic order, or give one to a crystal that really has none."], "values": {"band_gap_eV": 1.54, "gap_type": "direct", "least_direct_gap_eV": 1.54, "band_gap_with_spin_orbit_eV": null}, "structure": {"cell": {"a": 4.45, "c": 25.65}, "sites": [["Ba", "2a", 0, 0, 0], ["Ba", "4e", 0, 0, 0.1846], ["U", "4e", 0, 0, 0.4158], ["P", "4e", 0, 0, 0.3136], ["O", "2b", 0, 0, 0.5], ["O", "8g", 0, 0.5, 0.0768]], "relaxed_in": "r²SCAN", "starting_structure": "a calculated one from the Alexandria database"}, "ground_state": {"method": "r²SCAN", "program": "dft", "energy_above_hull_meV_per_atom": 38, "band_gap_eV": 0.82, "band_gap_with_spin_orbit_eV": 0.45, "magnetic_order": "antiferromagnetic"}, "run_times": {"this_property": ["HSE06 single point with band energies (24 atoms, 20 k-points, bands at 5 k-points, spin-polarised): 8.8 min on 16 vCPUs (AMD EPYC).", "HSE06 single point with band energies (24 atoms, 20 k-points, bands at 5 k-points, spin-polarised): 5.9 min on 32 vCPUs (Intel Xeon).", "PBEsol+U single point, 2 runs (24 atoms, 9 k-points, spin-polarised): 39 to 50 s each on 4 vCPUs (Intel Xeon).", "PBEsol+U search for the lowest filling of the orbitals (24 atoms, 9 k-points, spin-polarised, light settings): 9.8 min on 4 vCPUs (Intel Xeon).", "Together these used 6.2 vCPU-hours."]}}